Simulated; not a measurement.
{"subject": "Diffusion of Ni along the coincidence interface of Ir(111) with Ti-terminated TiN(111)", "series": ["Solutes and the host's own atoms diffusing along the coincidence interface of Ir(111) with Ti-terminated TiN(111), in which the moving element changes", "Diffusion of Ni along interfaces of Ir (fcc), in which the liner or cap changes"], "method": "Plane-wave PAW r²SCAN, at a cutoff of 570 eV, with no spin–orbit coupling, zero-point energy, tunnelling or entropy. The periodic cell has 187 sites and one defect, 10.9 Å from its images. Its size is fixed, as are the atoms at its second interface, 13.4 Å away through the Ir and 9.4 Å on the other side. The perfect crystal's cell has 108 sites, and meshes that are about as dense. A learned potential proposed the defect's forms and the hops between them, some of several atoms at once, from 4.5 Å into the Ir, where heights are negative, to 1.0 Å beyond the interface. The guest wasn't tried on the sites of the TiN or inside that, where it may lie lower. An optimiser of ours then relaxed on r²SCAN's forces the forms that might be lowest, and the forms and saddles of the lowest routes, aiming at 0.03 eV/Å, on 4 k-points and with a Gaussian smearing of 0.25 eV. It passed by those of the host's hops that the potential, corrected by the case's DFT results, put about 0.3 eV or more under their route's top. Hops in which atoms pass from site to site in a ring round the cell were left out. Each relaxed hop was traced from end to end, in steps that move no atom by more than about 1 Å, so a short one may have no points but its ends and its top. No frequencies were calculated. Each energy is a single point on 25 k-points, with a search for lower electronic states, extrapolated from a smearing of 0.15 eV. There the program solves a few k-points and interpolates to the rest, and the search's trials take a coarser mesh. The other methods are such single points on r²SCAN's deciding structures, on 25 k-points, scaled to their own volume of Ir: PBEsol (480 eV, lengths × 0.9959) and RPBE (480 eV, lengths × 1.011). Lengths, charges and moments are r²SCAN's. A route is a chain of hops that carries Ni on without end, at least partly along the named direction, and its migration barrier is its highest point over that defect's lowest form. A guest and its vacancy or extra atom travel together, within about half the cell's width, so routes on which they part are left out. Each activation energy counts from the lowest state in its own cell, so where the interface binds the mover it can have a higher one than the crystal and still carry more. An activation energy adds the cost of forming that defect from the lowest state of Ni in the same cell, with the host's atoms taken from or given to the perfect crystal.", "known_errors": "In random cases without a gap, a second search, twice as hard and on another potential, changed the easiest direction's value by 0.03 eV on average (2% of the mean value), and by over 0.1 eV in 4 of 32, and the other direction's by 0.02 eV on average (1% of the mean value), and by over 0.1 eV in 3 of 32. In tests, mostly of metals' grain boundaries, a new search in a cell of about twice the area changed the easiest direction's value by 0.15 eV on average (8% of the mean value), and by over 0.1 eV in 7 of 12, and the other direction's by 0.13 eV on average (6% of the mean value), and by over 0.1 eV in 3 of 11. One ordered boundary or interface at 0 K isn't a real one, which is more disordered and has many routes.", "lab_check": "This sort missed its lab check, of activation energies along wires' interfaces. Differences between liners or caps were off by 0.39 eV, or 128% of their measured size. Real liners and caps are often amorphous, and ours are crystals.", "clean_interface": {"method": "r²SCAN", "surface_cells_of_wire_and_partner": [16, 13], "angle_between_their_shortest_lattice_vectors_deg": 13.9, "wire_strain_percent": 0, "partner_principal_strains_percent": [0.8, 0.8], "wire_thickness_A": 13.4, "partner_thickness_A": 9.4, "wire_atoms_in_a_full_layer": 16, "wire_atoms_added_at_the_interface": 0, "wires_outer_layers": [{"atoms": 16, "spacing_from_the_partners_first_layer_A": 2.2}], "pairs_across_the_interface": {"Ir-N": {"shortest_A": 3.36}, "Ir-Ti": {"shortest_A": 2.41, "within_3.61_A": {"pairs_per_nm2": 46.9, "mean_A": 2.88}}}, "work_of_separation_J_m2": 5.85, "work_of_parting_one_layer_within_the_wire_J_m2": 3.65, "found_by": "learned potentials' searches over translations and the number of the wire's atoms, with the lowest forms relaxed in r²SCAN. The orientation and termination were chosen, and the interface was kept sharp."}, "doubts": ["Some of these results are doubtful; see the notes after them."], "in_the_perfect_crystal": [{"defect": "Ni on a site", "searched": {"PET-MAD": {"starts": 5, "forms": 1}, "r²SCAN": {"forms": 1}}, "forms": [{"form": "A", "Ni": {"neighbours_A": {"Ir": [2.7, 2.7, 2.7, 2.7, 2.7, 2.7, 2.7, 2.7, 2.7, 2.7, 2.7, 2.7]}, "next_atom_beyond_those_A": 3.83, "Voronoi_volume_A3": 14.0, "from_the_nearest_Ir_site_A": 0.0, "Bader_charge_e": 0.38, "moment_muB": 0.62}, "over_the_lowest_form_eV": {"r²SCAN": 0.0}}], "lowest_form_over_the_lowest_state_of_Ni_here_eV": {"r²SCAN": 0.0, "PBEsol": 0.0, "RPBE": 0.0}}, {"defect": "Ni in place of Ir, with one Ir vacancy", "searched": {"PET-MAD": {"starts": 20, "forms": 5, "paths": 10}, "r²SCAN": {"forms": 4, "paths": 2}}, "forms": [{"form": "A", "Ni": {"neighbours_A": {"Ir": [2.7, 2.7, 2.7, 2.7, 2.7, 2.7, 2.7, 2.7, 2.71, 2.71, 2.72, 2.72]}, "next_atom_beyond_those_A": 3.83, "Voronoi_volume_A3": 14.0, "from_the_nearest_Ir_site_A": 0.0, "Bader_charge_e": 0.36, "moment_muB": 0.44}, "emptiest_Ir_site_before_it_was_emptied": {"neighbours_A": {"Ir": [2.72, 2.72, 2.72, 2.72, 2.72, 2.72, 2.72, 2.72, 2.72, 2.72, 2.72, 2.72]}, "next_atom_beyond_those_A": 3.84, "Voronoi_volume_A3": 14.2}, "nearest_atom_to_that_site_now_A": 2.67, "Ni_to_that_A": 4.71, "over_the_lowest_form_eV": {"r²SCAN": 0.0}}, {"form": "B", "Ni": {"neighbours_A": {"Ir": [2.7, 2.7, 2.7, 2.7, 2.7, 2.7, 2.71, 2.71, 2.71, 2.71, 2.72, 2.74]}, "next_atom_beyond_those_A": 3.83, "Voronoi_volume_A3": 14.0, "from_the_nearest_Ir_site_A": 0.01, "Bader_charge_e": 0.4, "moment_muB": 0.69}, "emptiest_Ir_site_before_it_was_emptied": {"neighbours_A": {"Ir": [2.72, 2.72, 2.72, 2.72, 2.72, 2.72, 2.72, 2.72, 2.72, 2.72, 2.72, 2.72]}, "next_atom_beyond_those_A": 3.84, "Voronoi_volume_A3": 14.2}, "nearest_atom_to_that_site_now_A": 2.68, "Ni_to_that_A": 5.43, "over_the_lowest_form_eV": {"r²SCAN": 0.03}}, {"form": "C", "Ni": {"neighbours_A": {"Ir": [2.7, 2.7, 2.71, 2.71, 2.71, 2.71, 2.71, 2.71, 2.71, 2.71, 2.73, 2.73]}, "next_atom_beyond_those_A": 3.83, "Voronoi_volume_A3": 14.1, "from_the_nearest_Ir_site_A": 0.0, "Bader_charge_e": 0.37, "moment_muB": 0.54}, "emptiest_Ir_site_before_it_was_emptied": {"neighbours_A": {"Ir": [2.72, 2.72, 2.72, 2.72, 2.72, 2.72, 2.72, 2.72, 2.72, 2.72, 2.72, 2.72]}, "next_atom_beyond_those_A": 3.84, "Voronoi_volume_A3": 14.2}, "nearest_atom_to_that_site_now_A": 2.68, "Ni_to_that_A": 6.08, "over_the_lowest_form_eV": {"r²SCAN": 0.07}}, {"form": "D", "Ni": {"neighbours_A": {"Ir": [2.66, 2.66, 2.66, 2.67, 2.68, 2.68, 2.72, 2.72, 2.72, 2.73, 2.77]}, "next_atom_beyond_those_A": 3.76, "Voronoi_volume_A3": 15.0, "from_the_nearest_Ir_site_A": 0.06, "Bader_charge_e": 0.36, "moment_muB": 0.37}, "emptiest_Ir_site_before_it_was_emptied": {"neighbours_A": {"Ir": [2.72, 2.72, 2.72, 2.72, 2.72, 2.72, 2.72, 2.72, 2.72, 2.72, 2.72, 2.72]}, "next_atom_beyond_those_A": 3.84, "Voronoi_volume_A3": 14.2}, "nearest_atom_to_that_site_now_A": 2.66, "Ni_to_that_A": 2.66, "over_the_lowest_form_eV": {"r²SCAN": 0.09}}], "lowest_form_over_the_lowest_state_of_Ni_here_eV": {"r²SCAN": 1.66, "PBEsol": 1.89, "RPBE": 1.56}, "main_hops": [{"hop": 1, "between_forms": ["D", "D"], "atoms_that_move_A": [["Ni", 2.61]], "Ni_at_the_top": {"neighbours_A": {"Ir": [2.42, 2.42, 2.42, 2.42]}, "next_atom_beyond_those_A": 2.95, "Voronoi_volume_A3": 17.3, "Bader_charge_e": 0.46, "moment_muB": 0.96}, "top_over_its_two_ends_eV": {"r²SCAN": [1.18, 1.18]}, "top_over_the_lowest_form_eV": {"r²SCAN": 1.27}}, {"hop": 2, "between_forms": ["D", "D"], "atoms_that_move_A": [["Ir", 2.64]], "Ir_at_the_top": {"neighbours_A": {"Ni": [2.38], "Ir": [2.46, 2.49, 2.58, 2.74, 2.74]}, "next_atom_beyond_those_A": 3.14, "Voronoi_volume_A3": 17.6, "Bader_charge_e": 0.04, "moment_muB": 0.0}, "top_over_its_two_ends_eV": {"r²SCAN": [2.23, 2.23]}, "top_over_the_lowest_form_eV": {"r²SCAN": 2.33}}], "lowest_route_in_any_direction": {"hops_in_a_repeat": 4, "repeat_A": 2.72, "highest_hop": 2, "migration_barrier_eV": {"r²SCAN": 2.33, "PBEsol": 2.44, "RPBE": 2.21}}}, {"defect": "Ni as an interstitial, or on a site beside an interstitial Ir atom", "not_calculated": "The learned potential put this defect's forms, and any routes that it found, over 1 eV above another's."}], "at_the_interface": [{"defect": "Ni on a site", "searched": {"PET-MAD": {"starts": 28, "forms": 12}, "r²SCAN": {"forms": 3}}, "forms": [{"form": "A", "Ni": {"height_A": -3.47, "neighbours_A": {"Ir": [2.62, 2.63, 2.63, 2.66, 2.66, 2.66, 2.72, 2.73, 2.73, 2.75, 2.75, 2.75]}, "next_atom_beyond_those_A": 3.78, "Voronoi_volume_A3": 13.7, "from_the_nearest_Ir_site_A": 0.04, "Bader_charge_e": 0.33, "moment_muB": -0.0}, "over_the_lowest_form_eV": {"r²SCAN": 0.0}}, {"form": "B", "Ni": {"height_A": -3.42, "neighbours_A": {"Ir": [2.62, 2.62, 2.66, 2.67, 2.69, 2.7, 2.73, 2.74, 2.74, 2.76, 2.76, 2.81]}, "next_atom_beyond_those_A": 3.76, "Voronoi_volume_A3": 14.0, "from_the_nearest_Ir_site_A": 0.04, "Bader_charge_e": 0.35, "moment_muB": 0.36}, "over_the_lowest_form_eV": {"r²SCAN": 0.09}}], "lowest_form_over_the_lowest_state_of_Ni_here_eV": {"r²SCAN": 0.0, "PBEsol": 0.0, "RPBE": 0.0}}, {"defect": "Ni in place of Ir, with one Ir vacancy", "searched": {"PET-MAD": {"starts": 292, "forms": 272, "paths": 570}, "r²SCAN": {"forms": 33, "paths": 14, "further_tops_looked_at": 5}}, "forms": [{"form": "A", "Ni": {"height_A": -3.37, "neighbours_A": {"Ir": [2.67, 2.68, 2.68, 2.69, 2.69, 2.7, 2.7, 2.71, 2.72, 2.73, 2.77, 2.81]}, "next_atom_beyond_those_A": 3.81, "Voronoi_volume_A3": 14.1, "from_the_nearest_Ir_site_A": 0.01, "Bader_charge_e": 0.35, "moment_muB": 0.41}, "emptiest_Ir_site_before_it_was_emptied": {"height_A": -3.42, "neighbours_A": {"Ir": [2.68, 2.68, 2.68, 2.69, 2.69, 2.69, 2.72, 2.72, 2.72, 2.74, 2.74, 2.74]}, "next_atom_beyond_those_A": 3.82, "Voronoi_volume_A3": 14.0}, "nearest_atom_to_that_site_now_A": 2.55, "Ni_to_that_A": 4.73, "over_the_lowest_form_eV": {"r²SCAN": 0.0}}, {"form": "B", "Ni": {"height_A": -3.4, "neighbours_A": {"Ir": [2.64, 2.65, 2.65, 2.67, 2.69, 2.71, 2.71, 2.72, 2.75, 2.75, 2.77, 2.82]}, "next_atom_beyond_those_A": 3.76, "Voronoi_volume_A3": 14.0, "from_the_nearest_Ir_site_A": 0.06, "Bader_charge_e": 0.34, "moment_muB": 0.34}, "emptiest_Ir_site_before_it_was_emptied": {"height_A": -1.22, "neighbours_A": {"Ti": [2.41], "Ir": [2.67, 2.67, 2.67, 2.69, 2.69, 2.7, 2.72, 2.73, 2.74]}, "next_atom_beyond_those_A": 3.47, "Voronoi_volume_A3": 14.5}, "nearest_atom_to_that_site_now_A": 2.16, "Ni_to_that_A": 4.64, "over_the_lowest_form_eV": {"r²SCAN": 0.01}}, {"form": "C", "Ni": {"height_A": -3.37, "neighbours_A": {"Ir": [2.66, 2.68, 2.68, 2.69, 2.69, 2.7, 2.71, 2.73, 2.73, 2.74, 2.78, 2.8]}, "next_atom_beyond_those_A": 3.8, "Voronoi_volume_A3": 14.2, "from_the_nearest_Ir_site_A": 0.05, "Bader_charge_e": 0.36, "moment_muB": 0.55}, "emptiest_Ir_site_before_it_was_emptied": {"height_A": -1.22, "neighbours_A": {"Ti": [2.41], "Ir": [2.67, 2.67, 2.67, 2.69, 2.69, 2.7, 2.72, 2.73, 2.74]}, "next_atom_beyond_those_A": 3.47, "Voronoi_volume_A3": 14.5}, "nearest_atom_to_that_site_now_A": 2.15, "Ni_to_that_A": 6.07, "over_the_lowest_form_eV": {"r²SCAN": 0.08}}, {"form": "D", "Ni": {"height_A": -3.36, "neighbours_A": {"Ir": [2.66, 2.67, 2.67, 2.68, 2.69, 2.69, 2.7, 2.7, 2.77, 2.81, 2.82]}, "next_atom_beyond_those_A": 3.8, "Voronoi_volume_A3": 15.2, "from_the_nearest_Ir_site_A": 0.04, "Bader_charge_e": 0.36, "moment_muB": 0.57}, "emptiest_Ir_site_before_it_was_emptied": {"height_A": -3.39, "neighbours_A": {"Ir": [2.67, 2.68, 2.69, 2.7, 2.71, 2.71, 2.72, 2.74, 2.74, 2.74, 2.78, 2.8]}, "next_atom_beyond_those_A": 3.8, "Voronoi_volume_A3": 14.3}, "nearest_atom_to_that_site_now_A": 2.46, "Ni_to_that_A": 2.74, "over_the_lowest_form_eV": {"r²SCAN": 0.38}}, {"form": "E", "Ni": {"height_A": -3.42, "neighbours_A": {"Ir": [2.6, 2.62, 2.66, 2.66, 2.67, 2.73, 2.73, 2.74, 2.76, 2.78, 2.79]}, "next_atom_beyond_those_A": 3.74, "Voronoi_volume_A3": 15.2, "from_the_nearest_Ir_site_A": 0.07, "Bader_charge_e": 0.34, "moment_muB": 0.4}, "emptiest_Ir_site_before_it_was_emptied": {"height_A": -3.35, "neighbours_A": {"Ir": [2.69, 2.7, 2.7, 2.71, 2.71, 2.72, 2.73, 2.73, 2.74, 2.76, 2.79, 2.81]}, "next_atom_beyond_those_A": 3.8, "Voronoi_volume_A3": 14.4}, "nearest_atom_to_that_site_now_A": 2.63, "Ni_to_that_A": 2.65, "over_the_lowest_form_eV": {"r²SCAN": 0.51}}, {"form": "F", "Ni": {"height_A": -3.4, "neighbours_A": {"Ir": [2.63, 2.64, 2.66, 2.67, 2.69, 2.7, 2.72, 2.74, 2.75, 2.75, 2.75, 2.82]}, "next_atom_beyond_those_A": 3.76, "Voronoi_volume_A3": 14.0, "from_the_nearest_Ir_site_A": 0.05, "Bader_charge_e": 0.34, "moment_muB": 0.36}, "emptiest_Ir_site_before_it_was_emptied": {"height_A": -1.09, "neighbours_A": {"Ti": [2.52, 2.83], "Ir": [2.65, 2.7, 2.71, 2.73, 2.75, 2.76, 2.76, 2.79, 2.82]}, "next_atom_beyond_those_A": 3.17, "Voronoi_volume_A3": 14.7}, "nearest_atom_to_that_site_now_A": 2.42, "Ni_to_that_A": 4.81, "over_the_lowest_form_eV": {"r²SCAN": 0.74}}], "lowest_form_over_the_lowest_state_of_Ni_here_eV": {"r²SCAN": 1.33, "PBEsol": 1.47, "RPBE": 1.24}, "main_hops": [{"hop": 1, "between_forms": ["D", "E"], "atoms_that_move_A": [["Ni", 2.68]], "Ni_at_the_top": {"height_A": -3.37, "neighbours_A": {"Ir": [2.42, 2.44, 2.48, 2.5]}, "next_atom_beyond_those_A": 2.88, "Voronoi_volume_A3": 17.7, "Bader_charge_e": 0.46, "moment_muB": 1.01}, "top_over_its_two_ends_eV": {"r²SCAN": [1.28, 1.15]}, "top_over_the_lowest_form_eV": {"r²SCAN": 1.66}}, {"hop": 2, "between_forms": ["F", "E"], "atoms_that_move_A": [["Ir", 2.8]], "Ir_at_the_top": {"height_A": -2.28, "neighbours_A": {"Ir": [2.5, 2.53, 2.55, 2.55, 2.8, 2.83, 2.88, 3.02]}, "next_atom_beyond_those_A": 3.3, "Voronoi_volume_A3": 17.6, "Bader_charge_e": -0.04, "moment_muB": -0.0}, "top_over_its_two_ends_eV": {"r²SCAN": [1.83, 2.06]}, "top_over_the_lowest_form_eV": {"r²SCAN": 2.57}}], "lowest_route_along_[-101]": {"hops_in_a_repeat": 24, "repeat_A": {"[-101]": 5.44, "[1-21]": 9.42}, "highest_hop": 2, "migration_barrier_eV": {"r²SCAN": 2.57, "PBEsol": 2.71, "RPBE": 2.38}}, "lowest_route_along_[1-21]": {"hops_in_a_repeat": 24, "repeat_A": {"[-101]": 5.44, "[1-21]": 9.42}, "highest_hop": 2, "migration_barrier_eV": {"r²SCAN": 2.57, "PBEsol": 2.71, "RPBE": 2.38}}}, {"defect": "Ni as an interstitial, or on a site beside an interstitial Ir atom", "not_calculated": "The learned potential put this defect's forms, and any routes that it found, over 1 eV above another's."}], "result": {"in the perfect crystal": {"carried_in_r²SCAN_by": "Ni in place of Ir, with one Ir vacancy", "activation_energy_eV": {"r²SCAN": 3.98, "PBEsol": 4.33, "RPBE": 3.77}}, "along [-101]": {"carried_in_r²SCAN_by": "Ni in place of Ir, with one Ir vacancy", "activation_energy_eV": {"r²SCAN": 3.9, "PBEsol": 4.19, "RPBE": 3.61}}, "along [1-21]": {"carried_in_r²SCAN_by": "Ni in place of Ir, with one Ir vacancy", "activation_energy_eV": {"r²SCAN": 3.9, "PBEsol": 4.19, "RPBE": 3.61}}, "segregation_energy_eV_negative_if_bound": {"r²SCAN": -0.24, "PBEsol": -0.24, "RPBE": -0.23}, "easiest_top_over_the_lowest_state_in_the_perfect_crystal_eV": {"r²SCAN": 3.65, "PBEsol": 3.95, "RPBE": 3.39}, "easiest_direction_less_the_perfect_crystal_eV": {"r²SCAN": -0.08, "PBEsol": -0.14, "RPBE": -0.16}, "agreement": "The methods agree on the sign. In r²SCAN, PBEsol and RPBE the activation energy is lower along the interface. They span 0.08 eV, or 50% of the largest.", "with_the_segregation_energy_counted": {"about": "That difference plus the segregation energy is the change in the activation energy of the flux of Ni, while it's dilute and in equilibrium with the perfect crystal. A strongly bound one soon fills its sites, and then gains less.", "easiest_direction_less_the_perfect_crystal_eV": {"r²SCAN": -0.33, "PBEsol": -0.37, "RPBE": -0.39}, "agreement": "The methods agree on the sign. In r²SCAN, PBEsol and RPBE that flux has a lower activation energy along the interface. They span 0.06 eV, or 15% of the largest."}, "log10_rates": {"about": "The common logarithm of (kT/h) exp(−E/kT), per second, with that activation energy as E. The prefactor is assumed, and entropies and correlation are left out, so it may be off by a few powers of ten.", "at_100_C": {"easiest direction": {"r²SCAN": -39.8, "PBEsol": -43.7, "RPBE": -35.9, "spread": 7.8}, "perfect crystal": {"r²SCAN": -40.9, "PBEsol": -45.6, "RPBE": -38.0, "spread": 7.6}}, "at_400_C": {"easiest direction": {"r²SCAN": -16.1, "PBEsol": -18.2, "RPBE": -13.9, "spread": 4.3}, "perfect crystal": {"r²SCAN": -16.7, "PBEsol": -19.3, "RPBE": -15.1, "spread": 4.2}}}}, "structures": {"of": "Ni in place of Ir, with one Ir vacancy, at the interface, relaxed in r²SCAN", "cell_A": [[10.8748, 0.0, 0.0], [-5.4374, 9.4178, 0.0], [5.4374, -3.1393, 22.7769]], "interface_at_z_A": 11.39, "symbols": "N N N N N N N N N N N N N Ti Ti Ti Ti Ti Ti Ti Ti Ti Ti Ti Ti Ti Ir Ir Ir Ir Ir Ir Ir Ir Ir Ir Ir Ir Ir Ir Ir Ir Ti Ti Ti Ti Ti Ti Ti Ti Ti Ti Ti Ti Ti N N N N N N N N N N N N N Ti Ti Ti Ti Ti Ti Ti Ti Ti Ti Ti Ti Ti N N N N N N N N N N N N N Ti Ti Ti Ti Ti Ti Ti Ti Ti Ti Ti Ti Ti Ir Ir Ir Ir Ir Ir Ir Ir Ir Ir Ir Ir Ir Ir Ir Ir Ir Ir Ir Ir Ir Ir Ir Ir Ir Ir Ir Ir Ir Ir Ir Ir Ir Ir Ir Ir Ir Ir Ir Ir Ir Ir Ir Ir Ir Ir Ir Ir Ir Ir Ir Ir Ir Ir Ir Ir Ir Ir Ir Ir Ir Ir Ir Ir Ir Ir Ir Ir Ir Ir Ir Ir Ir Ir Ir Ir Ir Ir Ni", "lowest_form_A": [[10.06, 3.41, 18.51], [12.15, 1.18, 18.54], [2.07, 4.09, 18.52], [14.24, -1.0, 18.51], [4.22, 1.89, 18.58], [4.96, 4.81, 18.58], [-0.0, 6.28, 18.48], [6.3, -0.26, 18.52], [7.12, 2.71, 18.58], [7.94, 5.58, 18.52], [8.32, -2.42, 18.51], [9.21, 0.51, 18.54], [11.26, -1.7, 18.54], [8.82, 2.23, 19.69], [10.87, -0.0, 19.68], [11.68, 2.86, 19.7], [12.95, -2.13, 19.7], [2.96, 0.66, 19.69], [3.66, 3.53, 19.69], [9.62, 5.13, 19.69], [5.07, -1.48, 19.69], [5.98, 1.4, 19.69], [6.66, 4.48, 19.69], [1.62, 5.77, 19.69], [8.0, -0.73, 19.7], [4.53, 6.53, 19.69], [-0.0, 6.28, 21.84], [4.01, -0.76, 21.88], [2.68, 1.65, 21.89], [1.41, 3.98, 21.88], [2.77, 6.32, 21.88], [6.72, -0.77, 21.88], [5.36, 1.6, 22.01], [4.14, 3.97, 22.01], [5.53, 6.27, 21.89], [9.54, -0.8, 21.83], [8.1, 1.49, 21.89], [6.81, 3.85, 22.01], [8.18, 6.21, 21.88], [12.23, -0.75, 21.83], [10.84, 1.55, 21.83], [9.53, 3.86, 21.88], [7.49, 7.19, 12.49], [9.61, 4.92, 12.43], [4.91, -1.38, 12.43], [0.9, 2.88, 12.49], [1.8, 5.85, 12.42], [7.93, -0.66, 12.48], [2.89, 0.73, 12.46], [3.82, 3.64, 12.49], [4.64, 6.55, 12.48], [10.88, -0.0, 12.5], [5.81, 1.48, 12.49], [6.68, 4.29, 12.49], [8.8, 2.12, 12.48], [-1.68, 6.72, 13.57], [0.46, 4.6, 13.57], [1.23, 7.5, 13.56], [2.54, 2.41, 13.67], [3.37, 5.32, 13.66], [9.6, -1.19, 13.64], [4.58, 0.25, 13.65], [5.44, 3.14, 13.7], [6.26, 6.0, 13.68], [12.54, -0.51, 13.64], [7.51, 0.99, 13.67], [8.36, 3.84, 13.66], [10.49, 1.69, 13.64], [7.95, 5.54, 14.83], [10.05, 3.38, 14.84], [0.0, 6.27, 14.76], [12.14, 1.2, 14.86], [2.1, 4.11, 14.83], [2.92, 7.01, 14.83], [3.34, -0.98, 14.84], [4.19, 1.92, 14.85], [5.01, 4.82, 14.86], [11.28, -1.7, 14.87], [6.26, -0.24, 14.83], [7.11, 2.66, 14.86], [9.2, 0.5, 14.87], [9.63, 5.07, 16.06], [11.72, 2.9, 16.08], [1.67, 5.8, 16.06], [2.93, 0.71, 16.09], [3.76, 3.62, 16.1], [4.58, 6.52, 16.09], [5.02, -1.46, 16.06], [5.86, 1.45, 16.1], [6.69, 4.35, 16.11], [12.96, -2.19, 16.08], [7.94, -0.72, 16.08], [8.79, 2.18, 16.09], [10.88, -0.0, 16.09], [8.37, 3.87, 17.34], [10.47, 1.7, 17.31], [0.42, 4.59, 17.32], [12.55, -0.5, 17.31], [2.51, 2.4, 17.33], [3.33, 5.31, 17.34], [9.2, 6.75, 17.32], [4.61, 0.23, 17.34], [5.44, 3.14, 17.38], [6.26, 6.04, 17.33], [6.68, -1.93, 17.32], [7.54, 0.97, 17.33], [9.6, -1.2, 17.31], [-4.08, 8.65, 1.4], [-0.03, 1.57, 1.4], [-1.41, 3.92, 1.42], [-2.73, 6.32, 1.4], [-1.34, 8.67, 1.41], [2.7, 1.57, 1.37], [1.32, 3.9, 1.41], [-0.0, 6.28, 1.46], [1.4, 8.61, 1.4], [5.46, 1.57, 1.37], [4.06, 3.9, 1.37], [2.74, 6.24, 1.41], [4.09, 8.62, 1.39], [8.16, 1.56, 1.37], [6.78, 3.94, 1.37], [5.44, 6.29, 1.37], [-2.72, 7.87, 3.62], [1.35, 0.79, 3.59], [-0.03, 3.14, 3.62], [-1.37, 5.5, 3.62], [0.0, 7.85, 3.63], [4.08, 0.8, 3.6], [2.71, 3.14, 3.61], [1.35, 5.49, 3.62], [2.73, 7.83, 3.62], [6.79, 0.78, 3.6], [5.43, 3.14, 3.6], [4.08, 5.48, 3.6], [5.44, 7.85, 3.59], [9.5, 0.78, 3.59], [8.13, 3.14, 3.61], [6.79, 5.5, 3.6], [-1.35, 7.06, 5.85], [2.72, 0.0, 5.82], [1.35, 2.35, 5.82], [-0.01, 4.72, 5.85], [1.34, 7.06, 5.85], [5.45, 0.0, 5.83], [4.08, 2.35, 5.83], [2.7, 4.7, 5.82], [4.07, 7.06, 5.82], [8.15, 0.0, 5.82], [6.78, 2.36, 5.84], [5.42, 4.7, 5.83], [6.78, 7.08, 5.82], [10.87, 0.0, 5.82], [9.5, 2.36, 5.82], [8.15, 4.73, 5.82], [4.12, -0.74, 8.0], [2.74, 1.57, 8.04], [1.34, 3.89, 8.01], [2.72, 6.24, 8.0], [6.81, -0.76, 8.0], [4.07, 3.89, 8.04], [5.41, 6.26, 8.04], [9.52, -0.8, 8.04], [8.13, 1.59, 8.04], [6.76, 3.94, 8.04], [8.12, 6.3, 8.0], [12.24, -0.76, 8.04], [10.84, 1.57, 8.04], [9.47, 3.94, 8.0], [1.23, 5.52, 10.06], [0.03, 7.75, 10.05], [4.16, 0.8, 10.29], [2.68, 3.1, 10.32], [4.02, 5.44, 10.32], [2.72, 7.77, 10.26], [6.84, 0.77, 10.33], [5.43, 3.12, 10.33], [6.77, 5.56, 10.33], [5.45, 7.87, 10.33], [9.51, 0.76, 10.34], [8.12, 3.2, 10.31], [-1.3, 5.59, 10.07], [-2.66, 7.91, 10.28], [1.32, 0.8, 10.35], [-0.08, 3.17, 10.27], [5.46, 1.59, 8.02]], "top_of_the_easiest_route_A": [[10.06, 3.41, 18.51], [12.15, 1.18, 18.54], [2.07, 4.09, 18.52], [14.24, -1.0, 18.51], [4.22, 1.89, 18.58], [4.96, 4.81, 18.58], [-0.0, 6.28, 18.48], [6.3, -0.26, 18.52], [7.12, 2.71, 18.58], [7.94, 5.58, 18.52], [8.32, -2.42, 18.51], [9.21, 0.51, 18.54], [11.26, -1.7, 18.54], [8.82, 2.23, 19.69], [10.87, -0.0, 19.68], [11.68, 2.86, 19.7], [12.95, -2.13, 19.7], [2.96, 0.66, 19.69], [3.66, 3.53, 19.69], [9.62, 5.13, 19.69], [5.07, -1.48, 19.69], [5.98, 1.4, 19.69], [6.66, 4.48, 19.69], [1.62, 5.77, 19.69], [8.0, -0.73, 19.7], [4.53, 6.53, 19.69], [-0.0, 6.28, 21.84], [4.01, -0.76, 21.88], [2.68, 1.65, 21.89], [1.41, 3.98, 21.88], [2.77, 6.32, 21.88], [6.72, -0.77, 21.88], [5.36, 1.6, 22.01], [4.14, 3.97, 22.01], [5.53, 6.27, 21.89], [9.54, -0.8, 21.83], [8.1, 1.49, 21.89], [6.81, 3.85, 22.01], [8.18, 6.21, 21.88], [12.23, -0.75, 21.83], [10.84, 1.55, 21.83], [9.53, 3.86, 21.88], [7.54, 7.17, 12.44], [9.68, 4.95, 12.5], [4.96, -1.46, 12.48], [0.89, 2.87, 12.54], [1.81, 5.86, 12.46], [7.97, -0.67, 12.5], [2.9, 0.72, 12.34], [3.82, 3.64, 12.51], [4.67, 6.54, 12.46], [10.9, -0.02, 12.54], [5.89, 1.5, 12.48], [6.71, 4.29, 12.5], [8.84, 2.15, 12.5], [-1.66, 6.71, 13.61], [0.5, 4.6, 13.62], [1.25, 7.51, 13.6], [2.56, 2.39, 13.66], [3.38, 5.32, 13.67], [9.62, -1.2, 13.65], [4.61, 0.26, 13.55], [5.46, 3.14, 13.7], [6.28, 6.01, 13.66], [12.58, -0.51, 13.61], [7.54, 1.0, 13.67], [8.39, 3.85, 13.68], [10.5, 1.68, 13.67], [7.96, 5.55, 14.84], [10.06, 3.38, 14.88], [0.02, 6.27, 14.81], [12.17, 1.19, 14.86], [2.12, 4.1, 14.86], [2.94, 7.02, 14.84], [3.36, -0.96, 14.8], [4.2, 1.91, 14.83], [5.03, 4.83, 14.86], [11.3, -1.7, 14.86], [6.27, -0.23, 14.82], [7.13, 2.67, 14.87], [9.22, 0.5, 14.88], [9.64, 5.07, 16.08], [11.74, 2.89, 16.09], [1.68, 5.8, 16.07], [2.95, 0.7, 16.08], [3.78, 3.61, 16.1], [4.6, 6.52, 16.09], [5.03, -1.45, 16.06], [5.86, 1.45, 16.1], [6.7, 4.35, 16.11], [12.97, -2.18, 16.07], [7.95, -0.72, 16.08], [8.8, 2.18, 16.1], [10.89, -0.01, 16.09], [8.37, 3.88, 17.34], [10.48, 1.69, 17.32], [0.43, 4.59, 17.33], [12.56, -0.5, 17.31], [2.52, 2.39, 17.33], [3.34, 5.31, 17.34], [9.2, 6.75, 17.32], [4.62, 0.23, 17.33], [5.44, 3.14, 17.37], [6.26, 6.04, 17.33], [6.69, -1.92, 17.32], [7.54, 0.97, 17.33], [9.62, -1.2, 17.32], [-4.1, 8.66, 1.39], [-0.04, 1.56, 1.37], [-1.41, 3.92, 1.41], [-2.74, 6.33, 1.42], [-1.36, 8.67, 1.4], [2.69, 1.57, 1.37], [1.3, 3.9, 1.4], [-0.02, 6.28, 1.44], [1.38, 8.61, 1.4], [5.44, 1.57, 1.36], [4.05, 3.9, 1.37], [2.72, 6.24, 1.41], [4.08, 8.62, 1.38], [8.15, 1.56, 1.37], [6.76, 3.94, 1.38], [5.42, 6.29, 1.38], [-2.75, 7.88, 3.6], [1.33, 0.8, 3.6], [-0.05, 3.14, 3.61], [-1.4, 5.5, 3.62], [-0.02, 7.86, 3.6], [4.05, 0.81, 3.59], [2.68, 3.14, 3.6], [1.33, 5.48, 3.61], [2.71, 7.84, 3.6], [6.78, 0.79, 3.59], [5.41, 3.14, 3.6], [4.05, 5.48, 3.62], [5.41, 7.86, 3.6], [9.48, 0.79, 3.59], [8.11, 3.14, 3.6], [6.76, 5.51, 3.61], [-1.42, 7.07, 5.79], [2.69, 0.03, 5.81], [1.32, 2.35, 5.84], [-0.04, 4.69, 5.82], [1.33, 7.04, 5.8], [5.42, 0.02, 5.79], [4.02, 2.34, 5.82], [2.67, 4.66, 5.84], [4.04, 7.06, 5.82], [8.14, 0.01, 5.81], [6.76, 2.37, 5.82], [5.38, 4.7, 5.84], [6.74, 7.1, 5.83], [10.86, 0.03, 5.84], [9.48, 2.37, 5.82], [8.1, 4.73, 5.82], [-0.07, 6.26, 7.95], [4.12, -0.83, 7.94], [3.22, 1.26, 9.11], [2.66, 6.2, 8.0], [6.8, -0.8, 8.0], [5.47, 1.55, 8.0], [3.99, 3.82, 8.04], [5.36, 6.26, 8.04], [9.51, -0.8, 8.04], [8.12, 1.58, 8.05], [6.72, 3.93, 8.03], [8.06, 6.32, 7.99], [12.27, -0.63, 8.07], [10.79, 1.62, 8.04], [9.42, 3.96, 8.04], [1.17, 5.44, 10.14], [0.02, 7.83, 10.14], [2.48, 3.24, 10.45], [3.93, 5.44, 10.3], [2.67, 7.77, 10.28], [6.74, 0.72, 10.31], [5.29, 3.09, 10.32], [6.65, 5.54, 10.3], [5.41, 7.9, 10.35], [9.36, 0.76, 10.38], [8.0, 3.19, 10.33], [-1.5, 5.66, 10.22], [-2.68, 8.17, 10.26], [1.08, 0.9, 10.45], [-0.21, 3.19, 10.34], [1.27, 3.88, 7.98]]}, "notes_on_the_results": {"doubts": ["For Ni in place of Ir, with one Ir vacancy, at the interface: the host can rebuild around it into a structure that is 0.95 eV lower in r²SCAN, at the relaxations' settings. That was set aside, so its forms here are only metastable, and a route through rebuilt ones might have a lower top."]}, "run_times": ["search for forms and paths on the learned potential PET-MAD, 17 runs (107 to 187 atoms): 2 to 872 s each on 8 vCPUs (AMD EPYC, Intel Xeon).", "search for forms and paths on the learned potential PET-MAD, 2 runs (186 to 188 atoms): 6,670 to 7,226 s each on 16 vCPUs (AMD EPYC).", "force constants on the learned potential PET-MAD, from which DFT's optimiser starts, 28 runs (186 to 187 atoms): 66 to 206 s each on 8 vCPUs (AMD EPYC, Intel Xeon).", "r²SCAN relaxations of forms, paths and saddles in the DFT code, 28 runs (186 to 187 atoms): 37 to 189 s each on one H100.", "r²SCAN single point, with a search for lower electronic states, in the DFT code, 17 runs (107 to 187 atoms): 35 to 342 s each on one H100.", "PBEsol stresses of the perfect crystal, for its lattice, in the DFT code (1 atoms): 5 s on 16 vCPUs (AMD EPYC).", "PBEsol single point, with a search for lower electronic states, in the DFT code, 8 runs (107 to 187 atoms): 21 to 72 s each on one H100.", "RPBE stresses of the perfect crystal, for its lattice, in the DFT code (1 atoms): 5 s on 16 vCPUs (AMD EPYC).", "RPBE single point, with a search for lower electronic states, in the DFT code, 8 runs (107 to 187 atoms): 22 to 73 s each on one H100.", "r²SCAN relaxations of forms, paths and saddles in the DFT code, 7 runs (107 to 186 atoms): 628 to 6,977 s each on 16 vCPUs (AMD EPYC 9755, Intel Xeon 6975P-C).", "r²SCAN single point, with a search for lower electronic states, in the DFT code, 2 runs (108 to 187 atoms): 49 to 126 s each on one H200.", "PBEsol single point, with a search for lower electronic states, in the DFT code, 2 runs (108 to 187 atoms): 20 to 70 s each on one H200.", "RPBE single point, with a search for lower electronic states, in the DFT code, 2 runs (108 to 187 atoms): 27 to 78 s each on one H200."]}